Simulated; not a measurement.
{"formula": "Ba6Mg7F26", "space_group": "Immm", "property": "Seebeck coefficient against doping and temperature", "of": {"carriers": "electrons"}, "method": {"name": "Boltzmann equation at a constant relaxation time, on HSE06's bands with spin–orbit coupling, as our own script fitted them to its levels and r²SCAN's", "program": "The DFT code and BoltzTraP2 26.3.1", "known_error": "In our only tests with gaps over 1 eV in r²SCAN, on three oxides and TiCoSb, whose gaps reach 2.2 eV, it fell short of all 14 measured coefficients, typically by a third. Our checks add no k-points between the lines that a note describes, so a value can occasionally be off by several times what they show, above all where many bands cross near an edge, as in a supercell."}, "notes": ["Each mass is that of one parabolic band with as many electrons and the same conductivity or Seebeck coefficient.", "The values without an axis are for grains of all orientations side by side.", "While one sign of carrier conducts, the coefficient depends on how the relaxation time changes with energy, and not on its length. The second set of values has scattering in proportion to the density of states, which in doped crystals missed measurements by more, nearly always falling short, and sometimes had the wrong sign.", "The highest power factor is sought among the dopings of 10¹⁷ to 10²¹ per cm³ that give the coefficient the carriers' own sign, and leave the Fermi level within 0.5 eV of the gap.", "Doping only moves the Fermi level in the static crystal's bands, which is crude at 10²¹ per cm³. Phonon drag and polarons are left out, and whether the crystal can be so doped or so heated isn't calculated.", "The remaining notes are on the crystal's structure and ground state.", "The gap of a halide in r²SCAN is typically 25 to 35% too narrow, by our tests."], "caution": "Some of these results are doubtful; see the notes after them.", "structure": {"cell": {"a": 5.834, "b": 12.132, "c": 15.038}, "sites": [["Ba", "4i", 0, 0, 0.1468], ["Ba", "8l", 0, 0.2395, 0.351], ["Mg", "2b", 0, 0.5, 0.5], ["Mg", "4f", 0.2532, 0.5, 0], ["Mg", "4g", 0, 0.2323, 0], ["Mg", "4j", 0.5, 0, 0.2789], ["F", "4i", 0, 0, 0.4113], ["F", "4j", 0.5, 0, 0.1303], ["F", "4j", 0.5, 0, 0.4108], ["F", "8l", 0, 0.2193, 0.1274], ["F", "8n", 0.2507, 0.1123, 0], ["F", "8n", 0.2562, 0.3367, 0], ["F", "16o", 0.2322, 0.3865, 0.2421]], "relaxed_in": "r²SCAN", "starting_structure": "a calculated one from the Materials Project"}, "values": {"net_doping_per_cm3": [1e+18, 1e+19, 1e+20, 1e+21], "seebeck_coefficient_microvolt_per_K": {"300 K": [-406, -215, -69, null], "600 K": [-496, -300, -125, null], "900 K": [-548, -351, -167, null]}, "seebeck_coefficient_with_scattering_by_density_of_states_microvolt_per_K": {"300 K": [-360, -174, -44, null], "600 K": [-448, -253, -87, null], "900 K": [-498, -302, -121, null]}, "seebeck_coefficient_by_axis_microvolt_per_K": {"a": {"300 K": [-406, -215, -69, null], "600 K": [-496, -300, -125, null], "900 K": [-548, -351, -167, null]}, "b": {"300 K": [-405, -214, -69, null], "600 K": [-495, -299, -124, null], "900 K": [-547, -350, -165, null]}, "c": {"300 K": [-405, -214, -70, null], "600 K": [-496, -300, -126, null], "900 K": [-549, -352, -168, null]}}, "conductivity_over_relaxation_time_1e18_per_ohm_m_s": {"300 K": [0.055, 0.55, 5.2, null], "600 K": [0.053, 0.53, 5.1, null], "900 K": [0.051, 0.51, 4.9, null]}, "conductivity_over_relaxation_time_by_axis_1e18_per_ohm_m_s": {"a": {"300 K": [0.053, 0.53, 5.1, null], "600 K": [0.051, 0.51, 4.9, null], "900 K": [0.049, 0.49, 4.8, null]}, "b": {"300 K": [0.055, 0.54, 5.2, null], "600 K": [0.053, 0.52, 5.0, null], "900 K": [0.051, 0.5, 4.9, null]}, "c": {"300 K": [0.057, 0.57, 5.4, null], "600 K": [0.055, 0.55, 5.3, null], "900 K": [0.053, 0.53, 5.1, null]}}, "fermi_level_above_the_conduction_band_bottom_eV": {"300 K": [-0.06, 0.01, 0.15, null], "600 K": [-0.17, -0.04, 0.13, null], "900 K": [-0.3, -0.12, 0.1, null]}, "conductivity_mass_in_electron_masses": {"300 K": [0.51, 0.52, 0.54, null], "600 K": [0.53, 0.53, 0.55, null], "900 K": [0.55, 0.55, 0.57, null]}, "seebeck_mass_in_electron_masses": {"300 K": [0.5, 0.51, 0.51, null], "600 K": [0.51, 0.51, 0.51, null], "900 K": [0.51, 0.51, 0.51, null]}, "highest_power_factor_over_relaxation_time_1e10_W_per_m_K2_s": {"300 K": 2.9, "600 K": 8.0, "900 K": 14}, "doping_at_that_power_factor_per_cm3": {"300 K": 3e+19, "600 K": 8e+19, "900 K": 1e+20}, "seebeck_coefficient_at_that_power_factor_microvolt_per_K": {"300 K": -131, "600 K": -138, "900 K": -142}, "gap_of_these_bands_eV": 9.3}, "ground_state": {"method": "r²SCAN", "program": "dft", "energy_above_hull_meV_per_atom": 1, "magnetic_order": "none"}, "notes_on_the_results": {"notes": ["The bands are r²SCAN's, corrected by a fit to HSE06's own levels at 36 k-points. Near the edges the fit misses a point that is left out of it by about 2 meV, on average.", "The bands have a gap of 9.30 eV, against a gap of 8.06 eV in r²SCAN with spin–orbit coupling.", "Within 0.3 eV of their bottom, the conduction bands have minima at Γ (one valley).", "The sums count the calculated bands' states within 1.2 eV of the band edges, with BoltzTraP2's limit on the Fermi function's argument (fd._FD_XMAX) set to 60. For the second set, our script finds the mean squared velocity at each energy in bins of 0.005 meV, on up to eight randomly shifted k-meshes.", "BoltzTraP2 interpolated the bands from 227 k-points that symmetry leaves distinct, and misses further points near the edges by about 1 meV. The crystal's lattice planes lie up to 9.4 Å apart, so each k-point near a band edge was put on a line of 12 across the zone, at right angles to those planes. As a check, the sums were repeated with lines of half as many, with other random shifts. That changes the given tables of Seebeck coefficients and conductivities by 1% or less, with a coefficient's size taken as at least 86 μV/K and at most 500.", "A null Seebeck coefficient at one doping is where the Fermi level would lie over 0.5 eV beyond the gap, which wasn't calculated."]}, "run_times": {"this_property": ["r²SCAN+SOC single point with band energies, 6 runs (39 atoms, 24 k-points): from 29 s (bands at 6 k-points) to 87 s (bands at 27 k-points) on 16 vCPUs (AMD EPYC), summing to 5.1 min.", "Gaussian-process model of a hybrid's correction to the bands, 3 runs: 1 to 2 s each on 4 vCPUs (AMD EPYC), summing to 4 s.", "HSE06+SOC single point with band energies, 5 runs (39 atoms, 16 k-points, bands at 6 k-points, light settings): 4.7 to 6.8 min each on 16 vCPUs, summing to 27 min.", "r²SCAN+SOC single point with band energies, 4 runs (39 atoms, 24 k-points): from 2.7 min (bands at 43 k-points) to 5.8 min (bands at 44 k-points) on 16 vCPUs (Intel Xeon), summing to 15 min.", "BoltzTraP2, band interpolation and Boltzmann transport, 2 runs (39 atoms, 43 bands): 99 s (134 irreducible k-points) and 1.7 min (227 irreducible k-points) on 4 vCPUs (AMD EPYC).", "BoltzTraP2, band interpolation and search for valleys (39 atoms, 43 bands, 60 irreducible k-points): 6 s on 4 vCPUs (AMD EPYC).", "Together these used 13 vCPU-hours."]}}